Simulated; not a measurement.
{"formula": "Pd8SnAs2", "space_group": "P-1", "property": "Mössbauer parameters", "of": {"nucleus": "119Sn"}, "method": {"name": "r²SCAN", "program": "dft", "known_error": "In our tests its isomer shifts missed 27 measured ones by 0.12 mm/s on average, and its splittings were typically a quarter off, and too large for tin(II)."}, "notes": ["The parameters are for atoms at rest. Velocities are for the γ ray of 23.87 keV. The splitting has the sign of eQVzz, for the excited level's tabulated quadrupole moment Q of −132 mb (Stone, IAEA, INDC(NDS)-0833, 2021).", "The isomer shift is against CaSnO₃ or SnO₂, from the density at the nucleus by a straight line that is fitted to the measured shifts of 27 sites. How well it ranks similar crystals hasn't been tested.", "Spin–orbit coupling is left out, which can move the gradients at and beside Sn. In our tests it moved some heavy elements' by next to nothing, and Bi's in Bi₂Se₃ by over half."], "values": {"sites": {"Sn": {"isomer_shift_mm_per_s": 1.6, "quadrupole_splitting_mm_per_s": -1.39, "Vzz_1e21_V_per_m2": 16.4, "asymmetry": 0.37, "Vzz_axis": "at 81° to its shortest bond (to Pd)"}}}, "structure": {"cell": {"a": 4.803, "b": 5.724, "c": 7.257, "alpha": 111.67, "beta": 104.47, "gamma": 97.05}, "sites": [["Pd", "2i", 0.1448, 0.8921, 0.3518], ["Pd", "2i", 0.2008, 0.4194, 0.382], ["Pd", "2i", 0.2452, 0.5912, 0.9599], ["Pd", "2i", 0.3846, 0.9089, 0.7667], ["Sn", "1a", 0, 0, 0], ["As", "2i", 0.4008, 0.3068, 0.6801]], "relaxed_in": "r²SCAN", "starting_structure": "a calculated one from the Alexandria database"}, "ground_state": {"method": "r²SCAN", "program": "dft", "energy_above_hull_meV_per_atom": 20, "magnetic_order": "none"}, "notes_on_the_results": {"notes": ["By Löwdin's projections, Sn's valence shell holds 1.37 s and 2.63 p electrons, of which the p orbital along the axis of Vzz holds 0.76 electrons, and the two across it 0.94 each on average. These counts move charge from anions to cations, so they compare only between sites with like neighbours, and to about 0.03 electron. In our tests an imbalance of under 0.2 electron followed the gradient poorly. In a few test crystals an s electron was worth about +3.6 mm/s of shift, and a p electron −0.4."]}, "run_times": {"this_property": ["r²SCAN single point with electric field gradients, 2 runs (11 atoms): 27 s (560 k-points) and 50 s (1,215 k-points) on 16 vCPUs (AMD EPYC).", "r²SCAN single point (11 atoms, 560 k-points): 38 s on 16 vCPUs (AMD EPYC).", "Together these used 31 vCPU-minutes."]}}